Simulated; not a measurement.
{"formula": "YNi2As2", "space_group": "P4/nmm", "property": "optical response and colour of a metal", "method": {"name": "r²SCAN", "program": "dft", "known_error": "In our tests on 21 metals, its reflectance near 633 nm missed the measured one by 4 percentage points in the median, but by 19 to 28 in copper, TiN and AuAl₂, and in an earlier test by 38 in VN."}, "notes": ["The spectrum is that of independent particles, without local fields or spin–orbit coupling. The free electrons' damping isn't calculated, but taken as 0.1 eV. The transitions between bands are smeared by 0.1 eV, and their lifetimes, which would smooth peaks and dips, are left out.", "A reflectance is a flat surface's at normal incidence, and the colour is that of its mirror reflection in daylight. They and ε are means over polarisations. The film is free-standing and has that mean ε, and the sunlight is AM1.5G. The sphere is far smaller than the wavelength, and a value for a range is a mean over photon energy.", "The lowest plasmon is taken as the first energy at which ε₁ rises through zero with an ε₂ under 2, or under 5 if that zero is sharp. The strongest peak of energy loss can lie far higher. Over 8 eV ε₁ often grazes zero, so the plasmon can be many eV wide, and another zero could have counted. Its energy hasn't been tested against measurement."], "caution": "The crystal's structure or ground state is in some doubt; see the notes after the results.", "values": {"unscreened_plasma_energy_of_free_electrons_eV": 3.98, "least_unscreened_plasma_energy_over_polarisations_eV": 3.23, "polarisation_of_plasmon_and_onset": "across c", "lowest_plasmon_eV": 17.99, "interband_onset_eV": null, "reflectance_percent": {"450 nm": 49, "550 nm": 51, "633 nm": 47, "650 nm": 47}, "permittivity_at_633_nm": {"ε1": 2.9, "ε2": 16}, "interband_ε2": {"0.5 eV": 66, "0.75 eV": 53, "1 eV": 35, "1.25 eV": 20, "1.5 eV": 16, "2 eV": 16, "3 eV": 11, "5 eV": 8.6}, "colour_CIELAB": {"L*": 76, "a*": -3, "b*": 1, "C*": 3}, "sunlight_absorbed_by_an_opaque_piece_percent": 44, "daylight_through_a_10_nm_film_percent": 26, "width_of_hyperbolic_range_eV": 0.0, "absorption_of_a_small_sphere_in_water_um2_per_um3": {"400 to 700 nm": 17, "700 to 1350 nm": 7.1}, "mean_interband_ε2_from_800_to_2500_nm": 36}, "structure": {"origin_choice": 2, "cell": {"a": 4.133, "c": 9.3}, "sites": [["Y", "2c", 0.25, 0.25, 0.2473], ["Ni", "2a", 0.75, 0.25, 0], ["Ni", "2c", 0.25, 0.25, 0.6204], ["As", "2b", 0.75, 0.25, 0.5], ["As", "2c", 0.25, 0.25, 0.87]], "relaxed_in": "r²SCAN", "starting_structure": "a calculated one from the Open Quantum Materials Database"}, "ground_state": {"method": "r²SCAN", "program": "dft", "energy_above_hull_meV_per_atom": 47, "magnetic_order": "none"}, "notes_on_the_results": {"notes": ["The free electrons' plasma energy is 3.98 eV (4.3 across c and 3.2 along c). The plasmon is given for light polarised across c, where the crystal conducts best. That polarisation's ε₁ first rises through zero at 1.64 eV, but with an ε₂ of 17 that is too damped to count as a plasmon. The lowest zero that is sharp, or has little loss, is the plasmon at 17.99 eV.", "Up to 8 eV, the mean ε₂ of the transitions between bands has local peaks of 12 at 4.4 eV and 9.5 at 6.5 eV. For light polarised across c, the ε₂ of the transitions between bands is already over 1 at 0.3 eV, the lowest energy that is looked at, so no onset is given. A clear window, in which it stays under 1 just above the plasmon, is looked for only where the plasmon lies under 5 eV.", "At 633 nm, depending on the polarisation, it reflects 50% across c and 42% along c, a contrast of 8 points.", "The absorption of a small sphere of it in water has no strong, clear peak between 0.5 and 5 eV, but rises to 56 μm² per μm³ by 5 eV. The sphere's plasmon needs ε₁ near −3.5 and a small ε₂.", "From 2.19 eV to 3.31 eV, ε₁ is negative for one polarisation and positive for another, and that is the widest of several such stretches. But to count as hyperbolic it has to be larger in size than ε₂ in both, and no such range is 0.05 eV wide. Within that stretch it comes nearest at 2.77 eV, where ε is −2.0 + 14i across c and 2.0 + 14i along c.", "The remaining notes are on the crystal's structure and ground state.", "Learned potentials relaxed some other structures of this formula and put them higher, and DFT didn't calculate them, so one may still be lower."]}, "run_times": {"this_property": ["r²SCAN single point with independent-particle optics (10 atoms, 384 k-points, 192-point k-mesh for the optics, 157 bands, k·p interpolation between the k-points): 94 s on 4 vCPUs (AMD EPYC)."]}}